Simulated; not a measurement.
{"formula": "BaCuSeF", "space_group": "P4/nmm", "property": "surface energy and band edges", "of": {"face": "(1 0 0)", "termination": "BaCuSeF, with BaCuSeF at 2.11 Å beneath it as cut"}, "method": {"name": "r²SCAN on a slab, with HSE06 for the band edges that are marked so", "program": "dft", "known_error": "In our tests on ten faces, ionisation energies were on average 0.4 eV off in HSE06 and 0.8 in r²SCAN, and up to 1.1 and 1.7 too low (MgO), and seven faces' affinities 0.3 and 0.4 eV off on average, and up to 0.9 and 1.2; the surface energy is untested."}, "notes": ["The cut breaks 10.3 Ba–Se (3.40 Å), 5.2 Ba–F (2.63 Å), 5.2 Cu–Cu (2.99 Å) and 5.2 Cu–Se (2.53 Å) bonds per nm², for the two new faces together.", "The Cu–Cu pairs were taken for bonds by their distances alone. Here those atoms are at most weakly bonded to each other, so those pairs are better read as contacts.", "The slab is bare and stoichiometric. A learned potential (PET-OMat) chose its cut and starting positions, from which r²SCAN relaxed it, with its middle held. A reconstruction may have been missed.", "The remaining notes are on the crystal's structure and ground state.", "r²SCAN puts Cu's and Ag's filled d levels too high, so such a compound's gap is typically 0.6 to 1.1 eV too narrow, and can close."], "structure": {"origin_choice": 2, "cell": {"a": 4.221, "c": 9.17}, "sites": [["Ba", "2c", 0.25, 0.25, 0.3288], ["Cu", "2a", 0.75, 0.25, 0], ["Se", "2c", 0.25, 0.25, 0.8483], ["F", "2b", 0.75, 0.25, 0.5]], "relaxed_in": "r²SCAN", "starting_structure": "a calculated one from the Materials Project", "slab": {"atoms": 40, "thickness_A": 21.1, "surface_cell": {"a": 4.22, "b": 9.17, "gamma": 90.0}}}, "values": {"surface_energy_J_per_m2": 0.49, "ionisation_energy_eV": 3.19, "electron_affinity_eV": 1.46, "ionisation_energy_hse06_eV": 3.76, "electron_affinity_hse06_eV": 1.21, "gap_at_face_eV": 1.73, "tensile_surface_stress_averaged_over_directions_N_per_m": 0.0, "outer_atoms_move_out_from_slab_middle_A": {"Ba": -0.05, "Cu": -0.71, "Se": 0.06, "F": 0.21}}, "measured": ["Measured on BaCuSeF (P4/nmm): ionisation energy 5.17 eV (film, XPS/UPS)."], "ground_state": {"method": "r²SCAN", "program": "dft", "energy_above_hull_meV_per_atom": 0, "magnetic_order": "none"}, "run_times": {"this_property": ["The learned potential PET-OMat, first guess at the structure, which DFT may not use (8 atoms): 11 s on 4 vCPUs (AMD EPYC).", "The learned potential PET-OMat, screening and relaxations of candidate slabs, 3 runs (at most 128 atoms): from 46 s (1 face) to 4.6 min (12 faces) on 16 vCPUs, summing to 6.4 min.", "r²SCAN relaxation in a fixed cell, 8 runs (8 k-points, cell with vacuum): from 19 s (24 atoms, 5 steps) to 49 s (48 atoms, 5 steps) on 16 vCPUs (AMD EPYC), summing to 4.2 min.", "r²SCAN single point, 11 runs: from 7 s (8 atoms, 80 k-points) to 51 s (32 atoms, 10 k-points, cell with vacuum) on 4 vCPUs, summing to 5.2 min.", "r²SCAN single point, 4 runs (cell with vacuum): from 18 s (40 atoms, 15 k-points) to 24 s (48 atoms, 10 k-points) on 16 vCPUs (AMD EPYC), summing to 85 s.", "r²SCAN single point with band energies, 4 runs (bands at 21 k-points, cell with vacuum): from 44 s (40 atoms, 15 k-points) to 57 s (48 atoms, 10 k-points) on 16 vCPUs (AMD EPYC), summing to 3.3 min.", "r²SCAN single point with band energies, 2 runs (8 atoms, bands at 1 k-point): 9 s (75 k-points) and 10 s (64 k-points) on 4 vCPUs (AMD EPYC).", "HSE06 single point (8 atoms, 64 k-points): 10 s on 16 vCPUs (AMD EPYC).", "HSE06 single point, 4 runs (cell with vacuum): from 3.5 min to 6.3 min (both of those: 24 atoms, 6 k-points) on 16 vCPUs (AMD EPYC), summing to 21 min.", "Together these used 10 vCPU-hours.", "These runs were for 4 cuts of its faces together."]}}